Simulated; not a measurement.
{"what": "Modifying a surface, as before an etch: added H, on bare Rh(100)", "coverage": "16 H atoms in the cell, which is 13.9 per nm², or 1 for each (1×1) cell of the unreconstructed face", "series": "The coverage changes, through 1, 4, 8, 12, 16, 24 and 32 in the cell.", "method": "Plane-wave PAW DFT in our DFT code, with a smooth cutoff centred on 570 eV, a Γ-centred 3×3 mesh, a dipole correction, and Gaussian smearing of 0.2 eV, extrapolated to zero. Slabs and gases were relaxed in r²SCAN+rVV10. RPBE and rev-vdW-DF2 are single points on the r²SCAN+rVV10 structures and lattice, and of those only rev-vdW-DF2 has dispersion. The cell keeps the untreated lattice, so a modified layer can be strained. Energies have no zero-point, thermal or spin–orbit terms, and none is a barrier. Each slab's energy had a search for lower electronic states, spin-polarised ones included. Each gas is the lowest of a few shapes, in each functional's own lowest spin, which needn't be the measured ground state.", "starting_surface": "Rh₈₀, over 114.8 Å². The slab was cut from the bulk crystal, with 5 atomic layers. The lowest 2 are held at the bulk's places.", "search": "Basin hopping with short anneals, on the learned potentials PET-MAD-XS and PET-MAD-S (1.6), which have no spin, tried 37,794 structures, with the added atoms on the surface, in its bonds and beneath it. The lowest structures with other added elements were also tried here, first on a learned potential. The surface's own atoms could move, but none was added or lost. A structure didn't count if a molecule had come off (but for a hydride that hydrogen bonds hold), if two like added atoms had bonded, if one lay among the held atoms, or if it stood over 6 Å above the starting top. DFT calculated 16 of them and relaxed 4, with PET-MAD-S choosing the optimiser's steps. DFT ranked them without spin, apart from the few that had a search for lower states. The lowest in this cell needn't be the real surface's form, nor one that it can reach.", "known_errors": "This kind's check against measurements passed for structures, and missed for energies and levels. In r²SCAN+rVV10, 25 bond lengths of adatoms on metals, Si and Ge were off by a mean 1.3% (0.03 Å), and the commonest site was right in all 30 layers, though for I on Ni(100) the lowest structure was a rebuilt one, and not the measured overlayer. It overbound H, O, Cl and I on metals by a mean 12% of the bond to the free atom (0.41 eV in 14 cases, against a mark of 8%), and by 28% in the four with a halogen. On those 14, rev-vdW-DF2 erred by 12% and RPBE by 5%. They take the lowest calculated coverage, which can be below the measured one. In r²SCAN+rVV10, eight changes of a work function, ionisation energy or electron affinity were off by a mean 38% (0.51 eV, against a mark of 25%), and 11 of 12 measured signs were right. The largest error was 87% (2.6 eV), for O on diamond, where the search found a rebuilt layer that the real surface needn't have. Against nine measured enthalpies of reactions among main-group gases, the bare electronic energies were off by a mean 2% (0.16 eV) in r²SCAN+rVV10, 8% in RPBE, 5% in rev-vdW-DF2 and 2% in HSE06. Against four of tungsten's fluorides, which also lack spin–orbit coupling, r²SCAN+rVV10 overbound by a mean 7% (0.9 eV). Removal energies haven't been checked against measurements, and aren't etch rates. They can jump by several eV between coverages, with how well the hole heals. Of about 1,600 whose remaining atoms another calculation also reached, a fifth were over 10% lower with the rest in its lowest known form. RPBE's removal energies can be far below the others'. In one test each on Si, TiN and HfO₂, relaxing the slabs in RPBE at its own volume raised them by 1, 5 and 19% (up to 0.65 eV), which closed under a fifth of that difference. A second search, twice as hard and from another seed, ended over 0.05 eV a cell above or below the first in 3 of 78 plain overlayers, and in 33 of 76 rebuilt layers. Those 33 differed by a median 3% of the mean reaction energy (0.04 eV), and four by over 10%. On the same structures and one k-point, VASP differed from our DFT code by a mean 0.7% in both 173 reaction energies (0.01 eV) and 100 removal energies (0.03 eV).", "doubts": ["Some of these results are doubtful; see the notes after them."], "lowest_structure_in_r²SCAN+rVV10": "The added atoms lie on the surface, and break none of its back bonds.", "reaction_energies_eV (negative is downhill)": [{"reaction": "1/2 H₂(g) → H(surface)", "mean_from_the_starting_surface": {"r²SCAN+rVV10": -0.61, "RPBE": -0.32, "rev-vdW-DF2": -0.49}, "methods_on_its_sign": "they agree", "mean_from_12_to_16_in_the_cell": {"r²SCAN+rVV10": -0.56, "RPBE": -0.27, "rev-vdW-DF2": -0.46}}, {"reaction": "H(g) → H(surface)", "mean_from_the_starting_surface": {"r²SCAN+rVV10": -2.95, "RPBE": -2.61, "rev-vdW-DF2": -2.92}, "methods_on_its_sign": "they agree"}], "taking_off_an_atom": {"about": "The energy to take one atom of the surface into the gas, alone or with ligands from within 5 Å. PET-MAD-S ranked up to 12 unlike atoms that have enough within that reach, mostly with only their own and the nearest others, and DFT relaxed what the easiest of those left behind. That had no further search, so each value is an upper bound on its reaction's energy in this cell. A lone atom was taken from a modified site. Bonds and moves are net changes, since a like atom can drop into the hole. Only these products were tried.", "from_this_surface": [{"leaves_as": "Rh(g)", "its_unpaired_electrons_in_r²SCAN+rVV10": 3, "energy_eV": {"r²SCAN+rVV10": 7.29, "RPBE": 6.16, "rev-vdW-DF2": 7.53}, "methods_on_the_sign": "they agree", "bonds_cut": {"Rh–Rh": 8, "Rh–H": 2}, "atoms_tried": 1, "largest_move_of_the_rest_Å": 0.57, "doubts": ["Some of these results are doubtful; see the notes after them."], "notes_on_the_results": {"doubts": ["It's magnetic in r²SCAN+rVV10 (7.9 μB over all atoms) but hardly or not at all in RPBE, so that may be r²SCAN's known excess of magnetism."]}}], "from_the_starting_surface": [{"leaves_as": "Rh(g)", "its_unpaired_electrons_in_r²SCAN+rVV10": 3, "energy_eV": {"r²SCAN+rVV10": 6.48, "RPBE": 5.55, "rev-vdW-DF2": 6.83}, "methods_on_the_sign": "they agree", "bonds_cut": {"Rh–Rh": 8}, "atoms_tried": 1, "largest_move_of_the_rest_Å": 0.04, "doubts": ["Some of these results are doubtful; see the notes after them."], "notes_on_the_results": {"doubts": ["In r²SCAN+rVV10 the program warned of: unconfirmed nonmagnetic state."]}}]}, "the_modified_layer": {"about": "All in r²SCAN+rVV10, as means over each group. For the surface's own atoms, two numbers are the values before and after the modification. Bonds are judged by distance. A back bond joins two of the starting surface's atoms, other than H and terminal groups, and counts as broken once it's 25% longer or another atom has gone into it. ICOHP (more negative for a stronger covalent bond, and not a bond energy) and the bond order ICOBI come from our DFT code's own, still provisional projection, and compare only between bonds of the same elements. Bader's charges are left out where their basins are in doubt. Löwdin's depend on the projection, and show only trends.", "added_atoms": [{"atoms": "16 H, bonded to 2 Rh", "height_over_those_Å": 1.12, "Bader_charge_e": -0.14, "Löwdin_charge_e": -0.13, "H–Rh": {"length_Å": 1.747, "ICOHP_eV": -2.18, "ICOBI": 0.34}}], "lowest_and_highest_added_atom_over_the_starting_top_Å": [1.15, 1.15], "mean_distance_to_the_nearest_like_added_atom_Å": {"H": 2.68}, "the_surface's_atoms": [{"atoms": "16 Rh, bonded to 2 H of the added atoms", "rise_Å": 0.03, "Bader_charge_e": [-0.04, 0.13], "change_of_Löwdin_charge_e": 0.15, "back_bonds_an_atom": {"before": 8.0, "kept": 8.0}, "kept_back_bonds": {"to": "Rh", "length_Å": [2.65, 2.663], "ICOHP_eV": [-1.33, -1.18], "ICOBI": [0.267, 0.219]}}], "broken_back_bonds_in_the_cell": 0, "the_cell's_net_and_summed_absolute_moments_μB": {"after": [6.28, 7.4], "note": "6.7 of that last sum lies on the held atoms at the slab's back, and not in the modified layer."}}, "levels_eV": {"work_function_before_and_after": {"r²SCAN+rVV10": [5.2, 5.82], "RPBE": [4.92, 5.53], "rev-vdW-DF2": [5.38, 5.85]}, "its_change": {"r²SCAN+rVV10": 0.61, "RPBE": 0.6, "rev-vdW-DF2": 0.47}}, "other_structures": {"others_that_r²SCAN+rVV10_relaxed_to_within_0.01_to_0.2_eV_a_cell": 2, "some_with_other_sites_or_bonds (which needn't be the next lowest)": [{"r²SCAN+rVV10_energy_above_this_one_eV_a_cell": 0.55, "added_atoms": "8 H bonded to 2 Rh; 8 H bonded to 3 Rh. Broken bonds of the surface's own: 8. New ones: 4."}]}, "structure": {"about": "Relaxed in r²SCAN+rVV10, in Cartesian Å, and without its 32 deepest atoms.", "cell": [[10.714, 0.0, 0.0], [0.0, 10.714, 0.0], [0.0, 0.0, 27.0]], "added": ["H 5.36 4.02 10.66", "H 0.00 4.02 10.66", "H 10.71 9.38 10.66", "H 10.71 6.70 10.66", "H 2.68 9.38 10.66", "H 8.04 9.38 10.66", "H 5.36 9.38 10.66", "H 5.36 6.70 10.66", "H 10.71 1.34 10.66", "H 8.04 1.34 10.66", "H 2.68 1.34 10.66", "H 5.36 1.34 10.66", "H 2.68 6.70 10.66", "H 2.68 4.02 10.66", "H 8.04 6.70 10.66", "H 8.04 4.02 10.66"], "others": ["Rh 6.70 4.02 9.54", "Rh 6.70 6.70 9.54", "Rh 6.70 9.38 9.54", "Rh 9.38 6.70 9.54", "Rh 9.38 9.38 9.54", "Rh 1.34 6.70 9.54", "Rh 1.34 9.38 9.54", "Rh 4.02 6.70 9.54", "Rh 4.02 9.38 9.54", "Rh 6.70 1.34 9.54", "Rh 9.38 1.34 9.54", "Rh 9.38 4.02 9.54", "Rh 1.34 1.34 9.54", "Rh 1.34 4.02 9.54", "Rh 4.02 1.34 9.54", "Rh 4.02 4.02 9.54", "Rh 5.36 5.36 7.69", "Rh 5.36 8.04 7.69", "Rh 8.04 5.36 7.69", "Rh 8.04 8.04 7.69", "Rh 0.00 8.04 7.69", "Rh 2.68 5.36 7.69", "Rh 2.68 8.04 7.69", "Rh 5.36 2.68 7.69", "Rh 8.04 0.00 7.69", "Rh 8.04 2.68 7.69", "Rh 0.00 0.00 7.69", "Rh 2.68 0.00 7.69", "Rh 2.68 2.68 7.69", "Rh 0.00 5.36 7.69", "Rh 5.36 0.00 7.69", "Rh 0.00 2.68 7.69", "Rh 6.70 6.70 5.79", "Rh 1.34 6.70 5.79", "Rh 6.70 9.37 5.79", "Rh 6.70 1.34 5.79", "Rh 1.34 1.34 5.79", "Rh 4.02 4.02 5.79", "Rh 4.02 6.70 5.79", "Rh 6.70 4.02 5.79", "Rh 9.37 4.02 5.79", "Rh 9.37 6.70 5.79", "Rh 1.34 4.02 5.79", "Rh 4.02 9.37 5.79", "Rh 4.02 1.34 5.79", "Rh 9.37 9.37 5.79", "Rh 9.37 1.34 5.79", "Rh 1.34 9.37 5.79"]}, "notes_on_the_results": {"doubts": ["It's magnetic in r²SCAN+rVV10 (7.4 μB over all atoms) but hardly or not at all in RPBE, so that may be r²SCAN's known excess of magnetism.", "Of the starting surface: In r²SCAN+rVV10 the program warned of: unconfirmed nonmagnetic state."]}, "run_times": ["r²SCAN+rVV10 relaxation of the starting surface in our DFT code, with other functionals' single points (80 atoms): 3,024 s on 16 vCPUs (AMD EPYC).", "r²SCAN+rVV10 relaxations of a gas in our DFT code, with other functionals' single points, 3 runs (1 to 2 atoms): 29 to 394 s each on 8 vCPUs (AMD EPYC).", "relaxations with the treatment undone, on the learned potential PET-MAD-S (1.6): 12 s on 32 vCPUs (Intel Xeon).", "r²SCAN+rVV10 relaxations of the surfaces that products leave behind, in our DFT code, with other functionals' single points, 2 runs (79 to 95 atoms): 1,570 to 3,230 s each on 32 vCPUs (AMD EPYC, Intel Xeon).", "basin hopping on the learned potentials PET-MAD-XS and PET-MAD-S (1.6), 2 runs (96 atoms): 2,663 to 4,036 s each on 16 vCPUs (Intel Xeon).", "r²SCAN+rVV10 relaxations of a coverage's candidates in our DFT code, with other functionals' single points (96 atoms): 12,332 s on 32 vCPUs (Intel Xeon).", "relaxations with a learned potential, and not DFT (96 atoms): 1 s on one shared H100."]}